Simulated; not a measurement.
{"material": "Pt₃Sn with Fe on 7 of 15 Pt sites and Ga on 1 of 5 Sn sites", "family": "alloyed compounds of solder joints and wire bonds", "design": {"compound": "Pt3Sn", "pad_additive": "Fe", "pad_percent": 50, "solder_additive": "Ga", "solder_percent": 10}, "method": "r²SCAN with PAW at 550 eV and 0.25 eV of Methfessel–Paxton smearing, on a k-mesh that stands for a block about 54 Å wide (80 Å for cells of up to eight atoms). The cell and atoms are relaxed within their starting symmetry, from a measured structure or a listed one that a learned potential may have relaxed. Additives sit where the learned potential PET-MAD, by relaxing candidates, finds them lowest. The elements and rivals were relaxed beforehand in the same way. Where a crystal has no moments and its bands overlap by under 0.4 eV, its gap is given too, in r²SCAN and HSE06, without spin–orbit coupling.", "check_against_measurements": {"summary": "For plain compounds the change of volume passed its check against diffraction, where differences between two missed by 1.6 percentage points (root mean square, 106 crystals), or 2.1 for those of Fe and Co (19). So did an additive's effect on it in alloys without Fe or Co, missing by 0.8 in 10 series. The heat was compared with calorimetry on 52 crystals, and on 11 additions, whose effects it missed by 3.7 kJ for each mole of atoms, against a bar of 2.5, and the energy above rivals is unchecked.", "properties": {"change of volume": {"bar": "missed, with an error in an additive's effect of 1.01 percentage points in alloys with Fe or Co, the only ones that missed, against a bar of 1 and 1.7 for predicting no change", "least_change_taken_as_resolved": "2.2 percentage points"}, "heat of reaction": {"bar": "missed, with an error in a change of 11 kJ for each mole of atoms, against a bar of 8 and 27 for predicting no change", "least_change_taken_as_resolved": "11.1 kJ/mol of atoms"}}}, "no_result": "The electrons did not reach self-consistency.", "run_times": ["search of arrangements with the learned potential PET-MAD (20 atoms): 125 s on 16 vCPUs (AMD EPYC).", "a step, with no result: 4,353 s on 16 vCPUs (Intel Xeon)."]}